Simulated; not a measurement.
{"formula": "LiAgHg2Br6", "space_group": "R-3", "property": "refractive index and optical absorption", "method": {"name": "r²SCAN+rVV10 by independent particles, moved to HSE06's gap, without excitons, local fields, phonons or spin–orbit coupling", "program": "dft", "known_error": "In our tests on 54 crystals with direct gaps over 1.2 eV, it missed the refractive index measured below the gap by 3% on average, while Abbe numbers were about a quarter too high, and absorption near the edge was often only half the measured."}, "notes": ["If p, d or f levels of Hg form a band edge, spin–orbit coupling mixes them, which can brighten a weak or forbidden transition, though not one that parity forbids, and can shrink the spread between polarisations.", "The onsets share the error of HSE06's gap. In our tests on 80 compounds of Cu or Ag, HSE06 missed the measured gap by 0.35 eV on average, and was usually too narrow.", "The remaining notes are on the crystal's structure and ground state.", "r²SCAN+rVV10 puts Cu's and Ag's filled d levels too high, so such a compound's gap is typically 1 to 2 eV too narrow, and can close."], "values": {"refractive_index_at_long_wavelengths": 2.11, "electronic_permittivity": 4.44, "refractive_index_at_589_nm": 2.22, "refractive_index_at_589_nm_by_polarisation": {"across c": 2.35, "along c": 1.96}, "birefringence_at_long_wavelengths": 0.306, "birefringence_at_589_nm": 0.385, "abbe_number": null, "onset_of_direct_absorption_at_1_per_μm_eV": 2.83, "onset_above_band_gap_eV": 0.37, "onset_of_direct_absorption_at_10_per_μm_eV": 3.37, "direct_absorption_at_589_nm_per_μm": 0, "efficiency_of_an_ideal_solar_cell_0.5_μm_thick_by_direct_absorption_percent": 7.2}, "structure": {"cell": {"a": 7.097, "c": 18.853}, "sites": [["Li", "3a", 0, 0, 0], ["Ag", "3b", 0, 0, 0.5], ["Hg", "6c", 0, 0, 0.2521], ["Br", "18f", 0.0113, 0.368, 0.7488]], "relaxed_in": "r²SCAN+rVV10", "starting_structure": "a calculated one from the Alexandria database"}, "ground_state": {"method": "r²SCAN+rVV10", "program": "dft", "energy_above_hull_meV_per_atom": 30, "magnetic_order": "none"}, "notes_on_the_results": {"notes": ["Every transition is moved up by 0.87 eV, which makes the least direct gap 2.46 eV, as in HSE06. That is also its band gap.", "The transition across r²SCAN+rVV10's least direct gap, at Γ, is forbidden or nearly so: its Kane energy 2|p|²/m is under 0.01 eV. The first transition at that point whose mean Kane energy is 1 eV or more lies 0.88 eV higher.", "Direct absorption that is under 1 per μm, but can still matter in a thick piece, begins at the least direct gap of 2.46 eV.", "Some polarisation reaches 1 per μm at 2.78 eV, and at 2.99 eV all of them do, a spread of 0.21 eV. By axis, it is first reached at 2.78 eV across c and 2.99 eV along c.", "Up to 9 eV, the mean ε₂, smoothed by 0.1 eV, has 5 peaks, of which the lowest in energy and the most prominent are 4.0 at 3.6 eV, 2.9 at 4.4 eV, 4.3 at 5.1 eV and 4.1 at 7.3 eV.", "The mean index rises by 0.1252 from 656 to 486 nm, for an Abbe number of 9.8, which doesn't count, since the crystal absorbs at or near those wavelengths.", "Sunlight (AM1.5G) offers 6.8 mA/cm² above the band gap of 2.46 eV, of which a film 500 nm thick on a mirror, with no reflection at its front, absorbs 3.7. With only the radiative loss of a perfect absorber with that gap, a film's efficiency would be 7.2%."]}, "run_times": {"this_property": ["HSE06 single point with band energies (10 atoms, 50 k-points, bands at 2 k-points): 19 s on 16 vCPUs (Intel Xeon).", "r²SCAN+rVV10 single point with independent-particle optics (10 atoms, 4×4×4 k-mesh, 102 bands, k·p interpolation between the k-points): 51 s on 4 vCPUs (Intel Xeon).", "r²SCAN+rVV10 single point with independent-particle optics (10 atoms, 4×4×4 k-mesh, 1 k-point for the optics, 19 empty bands): 33 s on 4 vCPUs (Intel Xeon).", "Together these used 11 vCPU-minutes."]}}